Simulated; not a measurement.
{"molecule": "InMeEt", "what": "The cross section and rate for the ionisation of ethyl(methyl)indium by electrons, with its polarisability, in the gas", "formula": "C3H8In", "ligands": {"Me": "methyl", "Et": "ethyl"}, "about": "Each species is calculated as one molecule in vacuum, in its lowest form found. Molecules are chosen to fill series, and some have never been made.", "series": ["The ions of MMeEt, in the gas", "The ions of InEtX, in the gas", "The ions of InMeX, in the gas", "The ions of InMeₙEt, in the gas", "The ions of InMe₂₋ₙEtₙ, in the gas"], "method": {"structure": "The lowest form found of the neutral, a doublet, from starts that the learned potential OrbMol-v2 proposed. It was relaxed in ωB97X-D3(BJ), in PySCF.", "cross_section": "The binary-encounter-Bethe (BEB) model of Kim and Rudd (Phys. Rev. A 50, 3954), a formula with no fitted constant, on the binding and kinetic energies of Hartree–Fock orbitals from PySCF 2.15.1. Those are in def2-TZVP. The level with the largest share (100%) of the orbital that ωB97X-D3(BJ)'s ion lacks is moved to ωB97M-V's vertical ionisation energy, as is any that lies above that, and the others keep Hartree–Fock's energies, which are often too deep. The rates depend strongly on those levels, so they're rougher than the peak. It's the total over all the ions that a collision gives, but leaves out excitation followed by autoionisation. Orbitals of like energies are listed together. Atoms beyond Ne have that basis uncontracted, and SBKJC core potentials, after Huo and Kim (Chem. Phys. Lett. 319, 576). Ionisation from those cores is left out.", "on_G₀W₀'s_levels": "The same sum, on ωB97X-D3(BJ)'s orbitals in that basis, with their binding energies from PySCF's G₀W₀ (density-fitted, by analytic continuation), and with no level moved. Each estimates a band of the photoelectron spectrum, without spin–orbit coupling, though beyond about 20 eV a real band often breaks up into satellites. Levels that DFT puts deeper than 40 eV only keep DFT's energies, and are marked so. A level's make-up is Löwdin's, in the free atoms' orbitals. Each spin has levels of its own, which only roughly stand for the ion's multiplets.", "dipole_and_polarisability": "ωB97M-V without its VV10 term, in PySCF, with all electrons in x2c-TZVPPall and diffuse functions. The polarisability is the electronic part alone, from the dipole in small static fields."}, "checks_against_measurements": ["On 13 measured peak cross sections of main-group molecules (etchants, CO2 and halides of Si, Ga, Ge and Sn), BEB on Hartree–Fock's levels is off by a mean of 1.54 Å² (20.6%), and it misses the limits that were set beforehand (20% in values, 50% in their differences, and 85% of those with the right sign). Its mean signed error is -9.8%, and its largest is 3.71 Å². Its differences between related molecules are 38% off, and 10 of the 11 that are clearly not zero have the right sign. On those 13, BEB on G₀W₀'s levels is off by 22.7%, and misses the limits too. On 7 more (alcohols, oxides of nitrogen and C2H2), which are too few to judge, the two are off by 12.5% and 20.6%, or 16.1% and 19.5% with a rough value for SiMe4.", "The rates, and the cross sections away from the peak, aren't checked.", "On 240 measured photoelectron bands up to 20 eV, of 50 small closed-shell molecules with no metal (matched in order), G₀W₀ is off by a mean of 0.24 eV (1.6%) and at most 1.0 eV, which passes the limit of 3% that was set beforehand. On 58 measured first bands of closed shells, many with heavy atoms, G₀W₀ is off by a mean of 0.15 eV (1.3%) and at most 0.5 eV, which passes the limit of 3% that was set beforehand. Radicals' aren't checked.", "On 16 measured polarisabilities (of hydrides, halides, three metallocenes and OsO4), ωB97M-V is off by a mean of 0.31 Å³ (3.6%), which passes the limit of 6% that was set beforehand, as do its trends. It had no case like this one, so this counts as unchecked."], "vertical_ionisation_energy_eV": {"ωB97M-V": 6.7, "PBE0-D3(BJ)": 6.67, "r²SCAN-D4": 6.71, "B2GP-PLYP-D3(BJ)": 6.64, "CCSD(T)": 6.66}, "Hartree–Fock_orbitals_[binding_eV,kinetic_eV,electrons]": [[7.1, 21.5, 1, "moved to the ionisation energy"], [8.8, 30.1, 1], [9.8, 31.7, 1], [11.9, 24.6, 1], [13.0, 24.1, 1], [13.1, 27.8, 2], [13.7, 31.9, 2], [14.5, 25.9, 4], [15.6, 24.5, 2], [16.1, 24.2, 2], [22.2, 35.2, 2], [24.4, 40.6, 2], [26.8, 76.4, 2], [27.3, 119.5, 8], [27.8, 80.3, 2], [96.7, 89.6, 6], [144.0, 59.7, 2], [304.9, 435.9, 6]], "BEB_cross_section_Å²": {"8 eV": 0.289, "10 eV": 0.839, "12 eV": 1.51, "15 eV": 2.81, "20 eV": 5.7, "30 eV": 9.53, "50 eV": 12.7, "70 eV": 13.3, "100 eV": 12.8, "200 eV": 10.2, "500 eV": 6.06, "1000 eV": 3.71}, "its_peak": {"eV": 71, "Å²": 13.3}, "BEB_rate_coefficient_for_Maxwellian_electrons_m³_per_s": {"kT = 2 eV": {"value": 9.9e-16, "with_the_methods'_highest_and_lowest_ionisation_energies": [9.8e-16, 1e-15]}, "kT = 3 eV": {"value": 5e-15, "with_the_methods'_highest_and_lowest_ionisation_energies": [5e-15, 5.1e-15]}, "kT = 5 eV": {"value": 2.4e-14, "with_the_methods'_highest_and_lowest_ionisation_energies": [2.4e-14, 2.4e-14]}, "kT = 10 eV": {"value": 1e-13, "with_the_methods'_highest_and_lowest_ionisation_energies": [1e-13, 1e-13]}}, "on_G₀W₀'s_levels": {"G₀W₀_levels_[binding_eV,kinetic_eV,electrons,make-up]": [[6.8, 24.1, 1, "40% In 5p, 24% In 5s"], [8.6, 31.4, 1, "72% C 2p"], [9.2, 32.8, 1, "74% C 2p"], [11.7, 25.3, 1, "49% C 2p, 37% In 5s"], [12.3, 25.7, 1, "48% C 2p, 31% In 5s"], [12.5, 28.5, 2, "51% C 2p, 47% H 1s"], [12.8, 32.3, 2, "75% C 2p"], [13.6, 26.5, 4, "58% C 2p, 38% H 1s"], [14.6, 24.7, 2, "64% C 2p, 25% H 1s"], [15.1, 24.7, 2, "64% C 2p, 31% H 1s"], [19.8, 36.9, 2, "37% C 2s, 36% H 1s"], [21.4, 46.2, 2, "43% C 2s, 36% H 1s"], [23.4, 101.9, 2, "77% In 4d"], [23.8, 116.3, 8, "94% In 4d"], [24.1, 55.3, 2, "46% C 2s, 26% In 4d"], [84.5, 89.9, 6, "100% In 4p", "DFT's"], [127.6, 60.5, 2, "99% In 4s", "DFT's"], [279.0, 435.5, 6, "99% C 1s", "DFT's"]], "BEB_cross_section_Å²": {"8 eV": 0.23, "10 eV": 0.816, "12 eV": 1.5, "15 eV": 3.15, "20 eV": 6.35, "30 eV": 10.7, "50 eV": 14.1, "70 eV": 14.6, "100 eV": 14.1, "200 eV": 11.2, "500 eV": 6.63, "1000 eV": 4.05}, "its_peak": {"eV": 70, "Å²": 14.6}, "BEB_rate_coefficient_for_Maxwellian_electrons_m³_per_s": {"kT = 2 eV": 9.7e-16, "kT = 3 eV": 5.2e-15, "kT = 5 eV": 2.6e-14, "kT = 10 eV": 1.1e-13}, "agreement": "Its first level, at 6.84 eV, is 2% above ωB97M-V's vertical ionisation energy. Its peak is 10% above that on Hartree–Fock's levels, and its rate at kT = 3 eV is 4% above theirs."}, "in_ωB97M-V": {"dipole_moment_D": 0.31, "mean_polarisability_Å³": 13.5}, "atoms_in_ωB97X-D3(BJ)_Å": "In 0.000 0.000 0.000; C 0.353 1.950 -0.925; H -0.298 2.126 -1.781; H 1.393 1.996 -1.262; H 0.198 2.738 -0.182; C 1.311 1.056 2.600; C 0.796 -0.268 2.031; H 0.513 1.802 2.673; H 1.732 0.934 3.604; H 2.094 1.489 1.970; H 1.594 -1.015 1.976; H 0.011 -0.697 2.660", "run_times": ["ωB97X-D3(BJ) relaxations of a neutral species, with its vibrations, and its single points in four functionals and with spin–orbit coupling, and its ions at that structure, its Hartree–Fock orbitals and its dipole in small fields, in PySCF (12 atoms): 1,037 s on 4 vCPUs (AMD EPYC).", "ωB97X-D3(BJ) single points of a neutral and its cation, with the neutral's Hartree–Fock orbitals and G0W0 levels, in PySCF (12 atoms): 53 s on 4 vCPUs (Intel Xeon)."]}